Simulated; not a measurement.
{"formula": "Sr2CrO4", "space_group": "Pna2_1", "property": "relaxed structure and formation energy", "method": {"name": "r²SCAN+U (U = 1 eV on Cr)", "program": "dft", "known_error": "On oxides and halides with a U in our tests, it missed measured formation enthalpies by 0.03 eV per atom and volumes by 1% on average. Its competing phases and elements may have used any of our builds. Put on one zero, their energies agreed within 0.13 meV per atom in nine of ten, but about one magnetic run in fifty ended in another state."}, "notes": ["The hull is built from a list of measured and predicted phases of these elements, in the same method. Most of those were relaxed by a learned potential and then loosely by DFT, which in a few left the potential's cell as it was.", "The energies of the metals with a U, and of O₂, F₂ and Cl₂, each have a shift that is fitted to measured formation enthalpies.", "A label such as Sr1 counts that element's sites, in the structure's order.", "The formation energy is relative to fcc Sr (ferromagnetic in r²SCAN, unlike the real metal; the moments lower that metal by about 8 meV per Sr atom), Cr's fitted energy and O₂'s fitted energy.", "In our tests on oxides, the gap in r²SCAN with a U missed measured ones by 0.5 eV on average, and was about as often too wide as too narrow.", "r²SCAN+U can choose the wrong magnetic order, or give one to a crystal that really has none."], "caution": "Some of these results are doubtful; see the notes after them.", "values": {"formation_energy_eV_per_atom": -2.801, "energy_above_hull_meV_per_atom": 0, "band_gap_eV": 1.97, "gap_is_direct": false, "least_direct_gap_eV": 1.99, "density_g_per_cm3": 4.7, "volume_Å3_per_atom": 14.71, "magnetic_order": "antiferromagnetic", "kind_of_order_is_decided_in_this_method": false, "net_moment_μB_per_formula_unit": 0.0, "dimensions_of_bonding": 3, "is_polar": true, "nearest_neighbours_Å": {"Cr–O": 1.75, "Sr–O": 2.46}, "neighbours": {"Sr1": "10 O (6 at 2.46 to 2.67 and 4 at 3.21 to 3.53 Å) and 4 Cr at 3.17 to 3.53 Å [1 more O at 3.69 Å]", "Sr2 and Sr3": "8 O at 2.47 to 2.92 Å", "Sr4": "6 O at 2.47 to 2.89 Å [1 more O at 3.20 Å]", "Cr1": "4 O at 1.75 to 1.79 Å [CrO₄ tetrahedron, angles 103 to 119°]", "Cr2": "5 O (4 at 1.76 to 1.83 and 1 at 2.55 Å)", "O1, O4 and O8": "1 Cr at 1.75 to 1.77 Å and 3 Sr at 2.46 to 2.60 Å", "O2 and O3": "1 Cr at 1.78 to 1.79 Å and 5 Sr (4 at 2.53 to 2.89 and 1 at 3.21 to 3.47 Å)", "O5": "2 Cr at 1.77 and 2.55 Å and 3 Sr (1 at 2.47, 1 at 2.58 and 1 at 2.73 Å)", "O6 and O7": "1 Cr at 1.79 to 1.83 Å and 4 Sr at 2.47 to 2.92 Å"}, "shortest_distances_of_other_pairs_Å": {"Sr–Sr": 3.65}, "lowest_mixture_of_other_formulas": [{"formula": "Sr9Cr5O18", "space_group": "Cmc2_1", "share_of_atoms": 0.653, "formation_energy_eV_per_atom": -2.804, "structure_is_from": "the Materials Project"}, {"formula": "Sr3Cr2O8", "space_group": "C2", "share_of_atoms": 0.265, "formation_energy_eV_per_atom": -2.668, "structure_is_from": "the Materials Project"}, {"formula": "SrO", "space_group": "Fm-3m", "share_of_atoms": 0.082, "formation_energy_eV_per_atom": -3.05, "structure_is_from": "the Materials Project"}], "energy_above_that_mixture_meV_per_atom": -13}, "measured": ["Measured at an unlisted temperature: a = 14.182 Å, b = 5.788 Å and c = 10.100 Å (Arkiv foer Kemi 26, 157, 1967; COD 1539958). The relaxed volume is 0.7% smaller. In the measured cell, the relaxed fractional coordinates put the farthest atom 0.30 Å from its measured place. One Cr atom's 4 nearest O in the measured crystal lie at a mean of 1.85 Å, and in the relaxed one the same atoms lie at a mean of 1.79 Å. Either the calculation or the measurement may be at fault, since published coordinates are often much less sure than the cell.", "Measured on Sr2CrO4 (I4/mmm): band gap 0.3 eV (film, in-plane optical conductivity).", "Measured: volume 14.80 Å³/atom (diffraction)."], "structure": {"cell": {"a": 14.157, "b": 5.809, "c": 10.014}, "sites": [["Sr", "4a", 0.0477, 0.2282, 0], ["Sr", "4a", 0.1199, 0.1908, 0.3641], ["Sr", "4a", 0.1301, 0.7219, 0.7755], ["Sr", "4a", 0.2048, 0.6903, 0.1389], ["Cr", "4a", 0.0245, 0.2755, 0.65], ["Cr", "4a", 0.2286, 0.6954, 0.4917], ["O", "4a", 0.0129, 0.054, 0.7671], ["O", "4a", 0.0302, 0.475, 0.22], ["O", "4a", 0.0453, 0.7798, 0.0056], ["O", "4a", 0.1225, 0.8422, 0.5258], ["O", "4a", 0.1386, 0.3634, 0.5996], ["O", "4a", 0.1997, 0.14, 0.135], ["O", "4a", 0.2061, 0.445, 0.9295], ["O", "4a", 0.2558, -0.0007, 0.8579]], "relaxed_in": "r²SCAN+U (U = 1 eV on Cr)", "before_relaxation": {"source": "a measured one from the Crystallography Open Database", "space_group": "Pna2_1", "cell": {"a": 14.182, "b": 5.788, "c": 10.1}, "sites": [["Sr", "4a", 0.0469, 0.2327, 0], ["Sr", "4a", 0.1212, 0.1951, 0.3674], ["Sr", "4a", 0.13, 0.7234, 0.778], ["Sr", "4a", 0.2032, 0.6964, 0.144], ["Cr", "4a", 0.0246, 0.2731, 0.6504], ["Cr", "4a", 0.2274, 0.6996, 0.4899], ["O", "4a", 0.012, 0.058, 0.758], ["O", "4a", 0.0273, 0.471, 0.228], ["O", "4a", 0.047, 0.788, 0], ["O", "4a", 0.1239, 0.832, 0.517], ["O", "4a", 0.1482, 0.318, 0.605], ["O", "4a", 0.2004, 0.137, 0.144], ["O", "4a", 0.2036, 0.473, 0.932], ["O", "4a", 0.2453, 0.003, 0.848]]}}, "notes_on_the_results": {"notes": ["DFT reaches this structure both by itself and after a learned potential has taken the relaxation's first steps. No distortion of lower symmetry was looked for, except any that an order of spins or orbitals brings, so the crystal may be unstable against one.", "The lowest orders that were compared lie within 1 meV per magnetic atom of each other, so in this method the crystal would order only below about 10 K, if at all, unless other pairs of spins couple more strongly.", "Through its 6 to 10 O, each Sr shares faces with 1 to 6 Sr and 0 to 1 Cr, edges with 2 to 5 Sr and 1 to 3 Cr, and corners with 5 to 11 Sr and 1 to 4 Cr. Through its 4 O, Cr1 shares edges with 6 Sr, and corners with 5 Sr and 1 Cr (Cr–O–Cr 143°). Through its 5 O, Cr2 shares faces with 2 Sr, edges with 3 Sr, and corners with 6 Sr and 1 Cr (Cr–O–Cr 143°).", "Another structure of this formula, one from the Materials Project in space group Immm, lies 13 meV per atom above the crystal.", "The relaxed crystal is itself among the listed phases, one from the Materials Project, and the Materials Project or the COD lists a sample in its space group.", "The magnetic order is undecided, since the lowest states are too close to rank with confidence.", "Occupations of the d shells' natural orbitals, out of 1 for each spin, with U = 1 eV on Cr: Cr1, majority 0.97 × 2, 0.38, 0.37, 0.35 and minority 0.31, 0.30 × 2, 0.20 × 2; Cr2, majority 0.98, 0.97, 0.39, 0.38, 0.34 and minority 0.31 × 2, 0.29, 0.19, 0.18.", "The electrons with a U may settle in several states, and this is the lowest that a search found in this cell.", "The band gap is indirect, from the zone-boundary point k = (0.5, 0.5, 0.5) to a point near k = (0, 0.3, 0). The least direct gap lies at a point near k = (0.25, 0.4, 0.17). Here k is in the reciprocal axes of the conventional cell."]}, "run_times": {"relaxation_and_ground_state": ["The learned potential PET-OMat, first guess at the structure, which DFT may not use (56 atoms): 14 s on 4 vCPUs (AMD EPYC).", "r²SCAN+U single point, 3 runs (56 atoms, spin-polarised): from 27 s (12 k-points) to 2.5 min (48 k-points) on 16 vCPUs, summing to 3.6 min.", "r²SCAN+U single point, 5 runs (56 atoms, spin-polarised): from 29 s (8 k-points, light settings) to 4.7 min (48 k-points) on 4 vCPUs, summing to 11 min.", "r²SCAN+U search for the lowest filling of the orbitals, 3 runs (56 atoms, 4 k-points, spin-polarised, light settings): 1.9 to 3.7 min each on 4 vCPUs, summing to 7.8 min.", "r²SCAN+U relaxation (56 atoms, 12 k-points, spin-polarised, 5 steps): 6 s on one H100 GPU.", "r²SCAN+U relaxation (56 atoms, 8 k-points, spin-polarised, 6 steps): 55 s on 16 vCPUs (AMD EPYC).", "r²SCAN+U single point (56 atoms, 12 k-points, light settings): 33 s on 4 vCPUs (AMD EPYC).", "r²SCAN+U single point, 49 runs (spin-polarised): from 21 s (56 atoms, 12 k-points, light settings) to 2.7 min (56 atoms, 48 k-points) on 16 vCPUs, summing to 29 min.", "r²SCAN+U single point with band energies, 2 runs (56 atoms, 48 k-points, spin-polarised): 3.1 min (bands at 48 k-points) and 3.7 min (bands at 39 k-points) on 16 vCPUs.", "Together these used 12 vCPU-hours and 6 s of an H100."]}}